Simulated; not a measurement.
{"formula": "C8H2CdCl2O4", "space_group": "P2_1/c", "property": "band gap", "method": {"name": "HSE06, without phonons or spin–orbit coupling, but for the values that name the coupling", "program": "dft", "known_error": "In our tests on 150 semiconductors to which it gave 1 to 4 eV, HSE06 missed the measured gap by 0.3 eV on average, and was up to about 1 eV too narrow in ionic ones."}, "notes": ["Coordinates of k are in the reciprocal axes of the conventional cell."], "values": {"band_gap_eV": 3.85, "gap_type": "indirect", "valence_top_at": "zone-boundary point k = (0.5, 0, 0)", "conduction_bottom_at": "zone-boundary point k = (0.5, 0.5, 0)", "least_direct_gap_eV": 3.89, "least_direct_gap_at": "zone-boundary point k = (0.5, 0, 0)", "band_gap_with_spin_orbit_eV": 3.85}, "structure": {"cell": {"a": 16.416, "b": 6.953, "c": 7.534, "beta": 93.73}, "sites": [["Cd", "4e", 0.0592, 0.1176, 0.2043], ["H", "4e", 0.2204, 0.0383, 0.9387], ["H", "4e", 0.3127, 0.1023, 0.6397], ["C", "4e", 0.1025, 0.6994, 0.391], ["C", "4e", 0.1557, 0.1026, 0.5736], ["C", "4e", 0.185, 0.7441, 0.9697], ["C", "4e", 0.211, 0.5612, 0.0324], ["C", "4e", 0.2405, 0.6036, 0.4804], ["C", "4e", 0.293, 0.5365, 0.0885], ["C", "4e", 0.3214, 0.6301, 0.5395], ["C", "4e", 0.3488, 0.6861, 0.0878], ["O", "4e", 0.0625, 0.698, 0.7771], ["O", "4e", 0.0748, 0.5362, 0.4294], ["O", "4e", 0.0828, 0.1123, 0.5055], ["O", "4e", 0.1823, 0.2246, 0.6866], ["Cl", "4e", 0.3861, 0.0641, 0.0514], ["Cl", "4e", 0.449, 0.6454, 0.1564]], "relaxed_in": "r²SCAN+rVV10", "starting_structure": "a measured one from the Crystallography Open Database"}, "ground_state": {"method": "r²SCAN+rVV10", "program": "dft", "energy_above_hull_meV_per_atom": 270, "band_gap_eV": 3.08, "magnetic_order": "none"}, "notes_on_the_results": {"notes": ["Spin–orbit coupling doesn't change the gap in r²SCAN on this structure, and so is taken not to change HSE06's.", "The remaining notes are on the crystal's structure and ground state.", "Its volume ends 7% smaller than in the measured structure from which it began. The calculation leaves out thermal and zero-point expansion."]}, "run_times": {"this_property": ["HSE06 single point with band energies (68 atoms, 9 k-points, bands at 8 k-points): 39 s on 32 vCPUs (AMD EPYC).", "r²SCAN single point, 2 runs (68 atoms): 9 s (12 k-points) and 18 s (50 k-points) on 16 vCPUs (AMD EPYC).", "r²SCAN single point with band energies, 3 runs (68 atoms, 12 k-points): from 11 s (bands at 8 k-points) to 26 s (bands at 41 k-points) on 16 vCPUs (AMD EPYC), summing to 62 s.", "r²SCAN+SOC single point with band energies (68 atoms, 12 k-points, with a search for the band edges over many further k-points): 43 s on 16 vCPUs (AMD EPYC).", "Together these used 56 vCPU-minutes.", "Of these, the runs added for a study of the band edges with spin–orbit coupling (methods run: r²SCAN, r²SCAN+SOC) used 35 vCPU-minutes.", "A calculation may also rest on runs that weren't added for it."]}}